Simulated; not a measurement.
{"fragment": "Ta(HN(CH3)2)(N(CH3)2)(NH2)", "formula": "TaC4H15N3", "face": "ε-TaN(10-11)", "about": "Part of a network of reactions for the thermal atomic layer deposition of TaN on itself. The slab was cut from the crystal at rev-vdW-DF2's lattice (a = 5.210, c = 2.913 Å), and is 9.2 Å thick, with its lowest 58% of atoms held and N outermost. In rev-vdW-DF2 it had the lowest surface energy of 12 endings with the film's own formula, of 4 low-index faces that aren't polar, each in its smallest cell. In rev-vdW-DF2's tests of this slab with Cl, CO and an adatom, a finer k-mesh than the energies' moved an energy of adsorption by up to 0.02 eV (0.7%), a wider cell (where the site was the same) by 0.006 eV (0.3%), and more held layers by 0.03 eV (1.1%), where the percentages are of those energies' mean size. Vibrations are taken on a rigid slab, so by the reduced mass the stretch of a bond to one of its N, other than H's, can be a quarter or more too low. The film is taken to be this form of the crystal, though it may grow in another, or be amorphous.", "method": "Plane-wave PAW DFT. rev-vdW-DF2 made the structures and vibrations, from starts that learned potentials proposed, and r²SCAN+rVV10, optB88-vdW and RPBE are single points on those structures. optB88-vdW is close kin to rev-vdW-DF2, so their agreement shows little, and RPBE has no dispersion, so it binds large fragments too weakly. A star marks what is adsorbed. Each fragment is alone in its cell on a clean face, where a film that grows is crowded and rough. Energies are electronic, with no zero-point energy unless they say so. The slab is Ta48N48, with its lowest 56 atoms held, in a cell of 1.12 nm² by 27.5 Å, with a dipole correction. Its k-mesh is 2×2 shifted for structures and 3×3 shifted for energies, which are extrapolated from a Gaussian smearing of 0.2 eV. Each energy had a search for lower electronic states. rev-vdW-DF2's also tested for a magnet, and the other methods have spin only where it found one. Free molecules and solids were relaxed in rev-vdW-DF2 too, in cells and meshes of their own, and each method has one cutoff for them and the slab. Atoms count as bonded within 1.22 times the sum of their covalent radii plus 0.1 Å, and hollows of different stacking aren't told apart. Wavenumbers are with the slab held still, so by the reduced mass the stretch of a bond to one of its atoms is too low, by up to about half where that atom is much the lighter.", "search": "The learned potential PET-MAD relaxed 112 starts, which were made by docking it at random sites. It then tried 96 changes to the lowest. Another learned potential relaxed 144 more starts. DFT relaxed 5 of the proposed structures.", "known_errors": ["Against 9 binding energies of H, O and small molecules on Ru, Rh and Ir, derived from measurements, the mean absolute error was 0.33 eV (29% of the mean size) in rev-vdW-DF2, 0.49 (43%) in r²SCAN+rVV10, 0.33 (29%) in optB88-vdW and 0.29 (25%) in RPBE. In rev-vdW-DF2, all of them were too strong. RPBE's error is mostly that of NH₃ and two alkanes, which it binds too weakly or not at all. In rev-vdW-DF2, 7 differences between them of over 0.2 eV (0.61 on average) were 25% off, and 100% had the right sign. So rev-vdW-DF2 missed our pass mark (0.2 eV and 25%, with differences under 50% off and 85% right in sign). Trends between faces are barely tested. No measured case had a halogen, a precursor or a large ligand, or was on Mo or a compound.", "In all 26 whole reactions that were checked against tabulated enthalpies (of metal halides, carbonyls and RuO₄), all four methods put the way from the gaseous precursor to the film too far uphill, by a mean 1.6 to 1.9 eV a molecule (47% to 57% of the mean size). Their spread doesn't show this error, and how it's shared among the steps is unknown.", "A random 75 early fragments were searched again, about three times as hard and from another seed. In rev-vdW-DF2 that found a state over 0.1 eV lower (3% of a mean formation energy) in 6 of them, by at most 0.8 eV. The larger ones among them had had about 50 to 65 starts on PET-MAD, where later ones have 112."], "first_starts_that_became_something_else_on_PET-MAD": {"Ta(N(CH3)2)(NH2)* + HN(CH3)2*": 3, "Ta(HN(CH3)2)(N(CH3)2)* + NH2*": 1}, "formation_energy_eV": {"reaction": "Ta(solid) + 4 CH4(g) + 3 NH3(g) → Ta(HN(CH3)2)(N(CH3)2)(NH2)* + 5 H2(g)", "rev-vdW-DF2": -0.11, "r²SCAN+rVV10": 0.04, "optB88-vdW": -0.44, "RPBE": 2.84, "range": "3.28 eV, 383% of their mean size (0.48 eV without RPBE)", "signs": "differ"}, "in_rev-vdW-DF2": {"bonded": "Ta to 1 N and 4 Ta; N to 1 Ta (×2)", "bonds_to_the_slab_Å": {"Ta1–N(s)": [2.15], "Ta1–Ta(s)": [2.72, 2.98, 3.19, 3.21], "N16–Ta(s)": [2.22], "N21–Ta(s)": [2.24]}, "own_bonds_Å": {"Ta1–N6": 2.32, "C2–N6": 1.48, "N6–C8": 1.48, "Ta1–N16": 2.18, "C12–N16": 1.48, "N16–C17": 1.48, "Ta1–N21": 2.19}, "bader_charge_e": 0.09, "bader_charges_e": {"Ta1": 1.28, "C2": 0.28, "N6": -1.04, "C8": 0.28, "C12": 0.29, "N16": -1.2, "C17": 0.28, "N21": -1.31}, "work_function_eV": {"clean": 4.28, "with_it": 2.84}, "d_band_centre_of_the_bonded_atoms_when_clean_eV": 0.9, "largest_move_of_a_slab_atom_Å": 0.21, "wavenumbers_cm-1": "67 81 91 104 114 126 129 158 165 176 205 217 229 246 258 286 301 315 333 388 424 449 456 493 619 700 800 876 890 997 1013 1014 1041 1065 1087 1096 1124 1190 1195 1228 1377 1380 1402 1405 1412 1412 1422 1425 1435 1440 1447 1452 1460 1497 2844 2871 2915 2918 2925 2943 2982 2984 2996 3013 3021 3056 3094 3311 3386", "poses_and_their_eV_above_it_on_the_structures_mesh": [["Ta to 1 N and 4 Ta; N to 1 Ta (×2)", 0.0], ["Ta to 1 N and 4 Ta; N to 1 Ta (×2)", 0.16], ["Ta to 1 N and 4 Ta; N to 1 Ta (×2)", 0.22], ["Ta to 2 N and 3 Ta; N to 1 Ta; N to 2 Ta", 0.43], ["Ta to 2 N and 4 Ta; N to 1 Ta; N to 2 Ta", 0.47]], "structure_Å": "Ta1 0.00 0.00 1.24; C2 2.50 -0.47 3.06; H3 1.83 -0.51 3.94; H4 3.53 -0.27 3.40; H5 2.48 -1.42 2.52; N6 2.04 0.61 2.15; H7 2.62 0.54 1.28; C8 2.30 1.93 2.77; H9 2.06 2.74 2.06; H10 1.69 2.03 3.68; H11 3.36 2.02 3.05; C12 -2.29 -1.88 2.16; H13 -2.28 -1.49 3.20; H14 -2.74 -2.89 2.16; H15 -2.93 -1.23 1.56; N16 -0.91 -1.94 1.63; C17 -0.11 -2.75 2.58; H18 -0.04 -2.26 3.57; H19 -0.60 -3.73 2.71; H20 0.90 -2.93 2.18; N21 -0.56 2.07 1.69; H22 -1.57 2.15 1.90; H23 -0.05 2.67 2.35; Ta(s) 0.95 0.19 -1.30; Ta(s) -2.45 0.16 -0.83; Ta(s) -0.39 -2.40 -0.48; Ta(s) -0.33 2.69 -0.45; N(s) 1.32 -1.34 0.19"}, "run_times": ["a search for a fragment's poses with the learned potential PET-MAD (119 atoms): 1,040 s on 16 vCPUs (AMD EPYC).", "relaxations with a learned potential, and not DFT (119 atoms): 45 s on one shared H100.", "rev-vdW-DF2 relaxation of a slab, 6 runs (96 to 119 atoms): 72 to 2,982 s each on 16 vCPUs (AMD EPYC, Intel Xeon).", "rev-vdW-DF2 single point on a slab, with a search for lower electronic states, 3 runs (96 to 119 atoms): 88 to 689 s each on 16 vCPUs (AMD EPYC, Intel Xeon).", "r²SCAN+rVV10 single point on a slab, with a search for lower electronic states, 2 runs (96 to 119 atoms): 280 to 609 s each on 16 vCPUs (AMD EPYC, Intel Xeon).", "optB88-vdW single point on a slab, with a search for lower electronic states, 2 runs (96 to 119 atoms): 127 to 167 s each on 16 vCPUs (Intel Xeon).", "RPBE single point on a slab, with a search for lower electronic states, 2 runs (96 to 119 atoms): 103 to 111 s each on 16 vCPUs (AMD EPYC, Intel Xeon).", "rev-vdW-DF2 force constants of an adsorbate by finite differences in the DFT code, 4 runs (119 atoms): 1,169 to 1,255 s each on 16 vCPUs (AMD EPYC, Intel Xeon)."]}